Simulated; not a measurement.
{"formula": "Cu3SbSe3", "space_group": "Pnma", "property": "relaxed structure and ground state", "method": {"name": "vdW-DF3-opt2", "program": "VASP 6.6.1", "in_general": "The crystal is relaxed with density functional theory in VASP, a plane-wave PAW code, using vdW-DF3-opt2, a nonlocal van der Waals functional, with spin. DFT starts from a learned potential's guess (PET-MAD or PET-OMat) where that lies near the starting structure, and from the starting structure too where the guess goes far. A few collinear magnetic orders are tried wherever a moment survives, and the relaxation keeps the starting symmetry unless such an order lowers it. All this is at 0 K, for perfectly ordered crystals, without zero-point energy, spin–orbit coupling or a Hubbard U. VASP gives the energies, forces and stresses, and our own optimiser moves the atoms and the cell, with the stress corrected for the finite cutoff."}, "caution": "Some of these results are doubtful; see the notes after them.", "structure": {"cell": {"a": 7.918, "b": 10.44, "c": 6.947}, "sites": [["Cu", "4c", 0.1599, 0.25, 0.0721], ["Cu", "8d", 0.0969, 0.046, 0.2764], ["Sb", "4c", 0.2423, 0.25, 0.5909], ["Se", "4c", -0.0225, 0.25, 0.3641], ["Se", "8d", 0.1519, 0.0671, 0.8437]], "relaxed_in": "vdW-DF3-opt2", "starting_structure": "a measured one from the Crystallography Open Database", "before_relaxation": {"space_group": "Pnma", "cell": {"a": 7.986, "b": 10.614, "c": 6.837}, "sites": [["Cu", "4c", 0.1912, 0.25, 0.0691], ["Cu", "8d", 0.0913, 0.0427, 0.2554], ["Sb", "4c", 0.2511, 0.25, 0.6115], ["Se", "4c", 0.006, 0.25, 0.3643], ["Se", "8d", 0.1611, 0.0658, 0.8447]]}}, "values": {"volume_Å3_per_atom": 20.51, "density_g_per_cm3": 6.35, "formation_energy_eV_per_atom": -0.122, "band_gap_eV": 0.46, "least_direct_gap_eV": 0.62, "magnetic_order": "none"}, "measured": ["Measured at an unlisted temperature: a = 7.986 Å, b = 10.614 Å and c = 6.837 Å (Pfitzner, Zeitschrift für anorganische und allgemeine Chemie 621, 685, 1995; COD 1536567). The relaxed volume is 0.9% smaller. In the measured cell, the relaxed fractional coordinates put every atom within 0.26 Å of its measured place. One Sb atom's nearest Cu in the measured crystal lies at 3.16 Å, and in the relaxed one those two lie 3.41 Å apart. Either the calculation or the measurement may be at fault, since published coordinates are often much less sure than the cell."], "notes_on_the_results": {"notes": ["Relaxed Cu₃SbSe₃: space group Pnma, 28 atoms in the primitive cell, 20.51 Å³ per atom, 6.35 g/cm³", "Neighbours: Cu1 has 4 Se (2 at 2.48, 1 at 2.49 and 1 at 2.55 Å) and 2 Cu at 2.61 Å [CuSe₄ tetrahedron, angles 98 to 120°]. Cu2 has 4 Se (3 at 2.36 to 2.44 and 1 at 3.05 Å), 1 Cu at 2.61 Å and 1 Sb at 3.26 Å [CuSe₄, with angles of 79 to 136°]. Sb has 3 Se (1 at 2.62 and 2 at 2.69 Å) and 2 Cu at 3.26 Å [SbSe₃, with angles of 90 and 100°]. Se1 has 4 Cu (2 at 2.41, 1 at 2.49 and 1 at 2.55 Å) and 1 Sb at 2.62 Å. Se2 has 4 Cu (3 at 2.36 to 2.48 and 1 at 3.05 Å) and 1 Sb at 2.69 Å.", "DFT ends in this structure from a learned potential's guess. From the starting structure it ends in a similar one, which isn't clearly lower.", "Formation energy: −0.122 eV per atom, from fcc Cu (space group Fm-3m), rhombohedral Sb (space group R-3m) and trigonal Se (space group P3_121).", "Magnetism: no moments survive from a start with parallel spins.", "Band gap (vdW-DF3-opt2): 0.46 eV, indirect, from Γ to a point near k = (0, 0.25, 0.27). At their nearest, the two edges' k-points lie 0.28 Å⁻¹ apart. The least direct gap is 0.62 eV, at a point near k = (0.07, 0, 0.09). Here k is in the reciprocal axes of the conventional cell."]}, "run_times": {"this_calculation": ["The learned potential PET-MAD, first guess at the structure, which DFT may not use (28 atoms): 16 s on 4 vCPUs (AMD EPYC).", "VASP, vdW-DF3-opt2 single point, 7 runs (28 atoms): from 3.5 min (12 k-points, spin-polarised, light settings) to 7.7 min (64 k-points) on 32 vCPUs, summing to 34 min.", "The learned potential PET-OMat, finite-difference Hessian to precondition DFT's relaxation, 3 runs (28 atoms): 10 to 12 s each on 4 vCPUs (Intel Xeon), summing to 34 s.", "VASP, vdW-DF3-opt2 relaxation, 3 runs (28 atoms): from 9.4 min (12 k-points, 6 steps) to 25 min (24 k-points, 9 steps) on 32 vCPUs, summing to 53 min.", "VASP, vdW-DF3-opt2 single point with band energies (28 atoms, 36 k-points, bands at 109 k-points): 15 min on 32 vCPUs (Intel Xeon).", "Together these used 54 vCPU-hours."]}}